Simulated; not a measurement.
{"formula": "MoFeNiRh", "space_group": "I-4m2", "property": "magnetic ground state among collinear orders", "method": {"name": "r²SCAN", "program": "dft", "known_error": "On metals of V to Ni other than oxides and halides in our tests, it told rightly whether a magnet has a net moment or is an antiferromagnet in 82 of 96, made strong magnets' net moments 14% too large on average, and gave moments to 13 of 22 that have no magnetic order. Its competing phases and elements may have used any of our builds. Put on one zero, their energies agreed within 0.13 meV per atom in nine of ten, but about one magnetic run in fifty ended in another state."}, "notes": ["The moments are spins alone, and a site's is that within a sphere whose radius is about 0.4 of its atom's shortest bond.", "Moments that are too large can reverse the polarisation's sign, as they do in iron.", "r²SCAN puts the magnetic metals Cr, Fe and Co too low in energy beside many of their compounds, so one that has been made can seem unstable, most of all where that element is among its competing phases.", "In our tests r²SCAN made most magnetic metals' net moments too large, a few by over half. A weak moment can be several times too large, and even a large one may not be real."], "caution": "Some of these results are doubtful; see the notes after them.", "values": {"magnetic_order": "ferromagnetic", "kind_of_order_is_decided_in_this_method": true, "net_moment_μB_per_formula_unit": 2.65, "magnetisation_T": 0.6, "site_moments_μB": {"Mo": -0.37, "Fe": 2.86, "Ni": 0.23, "Rh": 0.13}, "spin_polarisation_at_fermi_level_percent": -6, "list_of_orders": [{"order": "parallel spins", "energy_meV_per_magnetic_atom": 0}, {"order": "spins opposed in none of the Fe–Fe pairs at 3.70 Å and half at 4.58 Å", "energy_meV_per_magnetic_atom": 55}, {"order": "spins opposed in half of the Fe–Fe pairs at 3.70 Å and 1/4 at 4.58 Å", "energy_meV_per_magnetic_atom": 72}, {"order": "spins opposed in none of the Fe–Fe pairs at 3.70 Å and all at 4.58 Å", "energy_meV_per_magnetic_atom": 89}, {"order": "spins opposed in all of the Fe–Fe pairs at 3.70 Å and half at 4.58 Å", "energy_meV_per_magnetic_atom": 125}]}, "structure": {"cell": {"a": 3.703, "c": 7.517}, "sites": [["Mo", "2a", 0, 0, 0], ["Fe", "2b", 0, 0, 0.5], ["Ni", "2c", 0, 0.5, 0.25], ["Rh", "2d", 0, 0.5, 0.75]], "relaxed_in": "r²SCAN", "starting_structure": "a calculated one from the Alexandria database"}, "ground_state": {"method": "r²SCAN", "program": "dft", "energy_above_hull_meV_per_atom": 89}, "notes_on_the_results": {"notes": ["By their coarse meshes of k-points, the list's energies can be several meV off.", "The polarisation is averaged over about 0.1 eV, and is negative since it favours the minority spin.", "The opposed moments on Mo are too small to count in the order's name, and over 0.5 μB they would make it ferrimagnetic.", "This is the lowest state found from nine collinear starts. The list's distances and energies, per Fe, are from rougher runs with fewer k-points, on the structure relaxed from parallel spins. With the two compared states relaxed and with the full k-points, the best other state of short period (spins opposed in none of the pairs at 3.70 Å and all at 4.58 Å) lies 87 meV per Fe higher. An order that turns over less often, as with two layers up and two down, or unevenly, as with one spin in four, lies closer to parallel spins, at +55 meV per Fe in the rougher runs, but isn't counted as the best other state. At least one more order whose period is longer than the shortest in its direction lies closer too, and isn't counted either. The list leaves out further states, from +129 up."]}}